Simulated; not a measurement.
{"conductor": "Ir (fcc)", "boundary": "Σ43 (761)[-111] symmetric tilt boundary", "disorientation_deg": 15.2, "series": ["The resistance of grain boundaries in Ir (fcc): symmetric tilt about [-111]", "The resistance of the Σ43 (761)[-111] symmetric tilt boundary in cubic conductors"], "method": "Landauer transmission at zero bias between two semi-infinite perfect crystals, from plane-wave PAW DFT in our DFT code, in r²SCAN, PBEsol, LAK (the meta-GGA of Lebeda, Aschebrock and Kümmel) and PBEsol+SOC (with spin–orbit coupling), all on one structure. The junction's potential comes from a slab of 261 atoms, with about 15 Å or more of each crystal, k-points that span 38 Å or more, a Gaussian smearing of 0.1 eV and no search for lower electronic states. Each crystal's potential comes from a bulk run of its own. The plane waves fade out smoothly around 570 eV in r²SCAN, 330 eV in PBEsol, 570 eV in LAK and 330 eV in PBEsol+SOC. The conductance per area, G, is averaged over the electrons' energies at 300 K, with the atoms at rest, and is summed over 298 inequivalent k-points in r²SCAN, which the program refined. With G₁ and G₂ the perfect crystals' ballistic conductances, the specific resistance is 1/G − (1/G₁ + 1/G₂)/2, a formula that takes the arriving electrons' directions to be randomised. 1 fΩ m² is 10⁻¹⁵ Ω m². In r²SCAN, PBEsol, LAK and PBEsol+SOC we left out the program's second self-consistent run, at 300 K and on refined k-points.", "structure_found_by": "The clean boundary is flat, ordered and at 0 K. 815 trials on interatomic potentials, ranked by the learned potential PET-MAD, proposed its forms. r²SCAN relaxed the best in a periodic bicrystal, whose boundaries are about 12 Å apart, and this is the lowest that ended soundly, or the simplest that ties with it. It was then set between two perfect crystals at r²SCAN's lattice, which were held at the offset of that bicrystal's grains, and r²SCAN relaxed the 25 Å between them again, in a slab with about 7 Å or more of each.", "tests": "On 15 ordered grain boundaries in 11 conductors, 25 Å of each crystal in the slab changed the resistance by at most 0.5%. Relaxing a region about 10 Å thicker around each of those boundaries changed its resistance by at most 2%. As a second code, SIESTA with TBtrans repeated 200 of our smaller ordered boundaries in PBEsol, on the same structures and by the same formula. Of those, 95 had a guest, and 183 were drawn at random. It gave no result on 2 more. Our DFT code's whole resistance differed from SIESTA's by a median 1.3%, and by at most 20%.", "lab_check": "This method missed its lab check. As a share of what measured polycrystals show for each boundary crossed, which is itself uncertain by up to twofold, the median resistance of clean coincidence boundaries was about 90% in Al, 20% in Cu and 20% in Ni. Against less certain measurements it was about 50% in Au and 80% in Mo. Aluminium's coherent twin resisted 9 times as much as in its one measurement, in each of two programs. Earlier studies by this method missed too, as real boundaries in bulk metals resisted more than the calculated ones.", "doubts": ["Some of these results are doubtful; see the notes after them."], "results": {"r²SCAN": {"specific_resistance_fOhm_m2": 0.427, "conductance_per_fOhm_m2": 1.083, "perfect_crystal's_ballistic_conductance_per_fOhm_m2": 2.01, "percent_of_channels_reflected": 46.2, "program's_estimate_of_the_k_sum's_error_in_the_conductance_percent": 0.9}, "PBEsol": {"specific_resistance_fOhm_m2": 0.42, "conductance_per_fOhm_m2": 1.096, "perfect_crystal's_ballistic_conductance_per_fOhm_m2": 2.03, "percent_of_channels_reflected": 46.0, "program's_estimate_of_the_k_sum's_error_in_the_conductance_percent": 0.9}, "LAK": {"specific_resistance_fOhm_m2": 0.444, "conductance_per_fOhm_m2": 1.054, "perfect_crystal's_ballistic_conductance_per_fOhm_m2": 1.98, "percent_of_channels_reflected": 46.8, "program's_estimate_of_the_k_sum's_error_in_the_conductance_percent": 0.9}, "PBEsol+SOC": {"specific_resistance_fOhm_m2": 0.458, "conductance_per_fOhm_m2": 1.022, "perfect_crystal's_ballistic_conductance_per_fOhm_m2": 1.92, "percent_of_channels_reflected": 46.8, "program's_estimate_of_the_k_sum's_error_in_the_conductance_percent": 0.9}}, "range_across_methods_as_percent_of_their_mean": 8.7, "resistivity_that_one_such_boundary_across_a_line_every_10_nm_would_add_uOhm_cm": {"r²SCAN": 4.27, "PBEsol": 4.2, "LAK": 4.44, "PBEsol+SOC": 4.58}, "copper_calculated_likewise": {"boundary": "Σ43 (761)[-111] symmetric tilt boundary", "specific_resistance_fOhm_m2": {"r²SCAN": 0.0782, "PBEsol": 0.0777, "LAK": 0.0796}, "this_boundary's_over_that": {"r²SCAN": 5.5, "PBEsol": 5.4, "LAK": 5.6}}, "the_boundary": {"about": "In r²SCAN, for the clean boundary in the periodic bicrystal. A bond joins atoms within 3.28 Å. An atom is disturbed if its neighbours lie, as a root mean square, over a tenth of the shortest bond from their places in either grain. The grains are distorted even in their middles, so the bicrystal's two boundaries interact. ", "lattice_constants_A": [3.845, 3.845, 3.845], "energy_J_m2": 1.701, "excess_volume_A3_per_A2": 0.29, "repeat's_area_A2": 68.5, "the_boundary's_plane_is": "a mirror", "disturbed_atoms_per_nm2": 27.7, "net_bonds_missing_per_nm2": 13.1, "shortest_distances_A": {"bicrystal": {"Ir–Ir": 2.48}, "bulk": {"Ir–Ir": 2.72}}}, "its_electrons": {"method": "r²SCAN", "percent_reflected_at_0.15_eV_below_the_Fermi_level_at_it_and_0.15_eV_above": [46, 46, 46], "least_and_most_Bader_charge_e": {"between_the_crystals": {"Ir": [-0.03, 0.03]}, "in_the_lower_crystal": {"Ir": 0.0}}}, "structure": {"repeat_in_the_plane_A": [[6.6597, 0.0, 0.0], [2.2199, 10.2933, 0.0]], "lower_crystal": {"fills_the_heights_below_A": 0.039, "vectors_A": [[-6.6597, 0.0, 0.0], [-2.2199, -10.2933, 0.0], [-2.2199, 1.556, 0.2073]], "atoms_A": [["Ir", 0.0, 0.0, 6.155]]}, "atoms_between_A": [["Ir", 2.219, 6.343, 0.137], ["Ir", 6.657, 7.898, 0.337], ["Ir", 4.44, 9.459, 0.544], ["Ir", 6.66, 0.719, 0.758], ["Ir", 4.438, 2.277, 0.972], ["Ir", 2.217, 3.828, 1.19], ["Ir", 6.657, 5.381, 1.387], ["Ir", 4.437, 6.938, 1.583], ["Ir", 2.219, 8.498, 1.784], ["Ir", 6.662, 10.056, 1.99], ["Ir", 2.221, 1.318, 2.214], ["Ir", 6.659, 2.869, 2.429], ["Ir", 4.437, 4.423, 2.633], ["Ir", 2.217, 5.98, 2.827], ["Ir", 6.658, 7.539, 3.018], ["Ir", 4.445, 9.096, 3.22], ["Ir", 6.668, 0.356, 3.46], ["Ir", 4.443, 1.912, 3.683], ["Ir", 2.219, 3.462, 3.897], ["Ir", 6.657, 5.016, 4.089], ["Ir", 4.435, 6.574, 4.269], ["Ir", 2.219, 8.135, 4.458], ["Ir", 6.663, 9.694, 4.664], ["Ir", 2.23, 0.956, 4.919], ["Ir", 6.664, 2.504, 5.145], ["Ir", 4.441, 4.061, 5.344], ["Ir", 2.214, 5.619, 5.518], ["Ir", 6.653, 7.177, 5.695], ["Ir", 4.438, 8.74, 5.881], ["Ir", 0.009, 0.009, 6.142], ["Ir", 4.451, 1.556, 6.384], ["Ir", 2.226, 3.108, 6.608], ["Ir", 6.658, 4.658, 6.781], ["Ir", 4.429, 6.215, 6.945], ["Ir", 2.22, 7.789, 7.115], ["Ir", 6.675, 9.348, 7.319], ["Ir", 2.235, 0.616, 7.616], ["Ir", 6.666, 2.15, 7.879], ["Ir", 4.446, 3.697, 8.064], ["Ir", 2.216, 5.24, 8.218], ["Ir", 6.659, 6.813, 8.353], ["Ir", 4.418, 8.405, 8.518], ["Ir", 2.22, 9.936, 8.852], ["Ir", 4.452, 1.201, 9.153], ["Ir", 2.235, 2.75, 9.342], ["Ir", 6.662, 4.269, 9.528], ["Ir", 4.449, 5.836, 9.629], ["Ir", 2.225, 7.417, 9.733], ["Ir", 6.618, 8.978, 9.876], ["Ir", 2.219, 0.27, 10.328], ["Ir", 6.68, 1.784, 10.611], ["Ir", 4.428, 3.32, 10.864], ["Ir", 2.226, 4.9, 10.951], ["Ir", 6.673, 6.491, 10.999], ["Ir", 4.453, 8.06, 11.076], ["Ir", 6.702, 3.998, 12.309], ["Ir", 2.196, 2.187, 12.309], ["Ir", 4.46, 5.618, 12.309], ["Ir", 2.278, 7.232, 12.309], ["Ir", 4.685, 1.1, 12.309], ["Ir", 2.75, 10.024, 12.309], ["Ir", 7.019, 8.868, 12.309], ["Ir", 4.453, 8.06, 13.543], ["Ir", 6.673, 6.491, 13.62], ["Ir", 2.226, 4.9, 13.668], ["Ir", 4.428, 3.32, 13.755], ["Ir", 6.68, 1.784, 14.008], ["Ir", 2.219, 0.27, 14.291], ["Ir", 6.618, 8.978, 14.743], ["Ir", 2.225, 7.417, 14.886], ["Ir", 4.449, 5.836, 14.99], ["Ir", 6.662, 4.269, 15.091], ["Ir", 2.235, 2.75, 15.277], ["Ir", 4.452, 1.201, 15.466], ["Ir", 2.22, 9.936, 15.767], ["Ir", 4.418, 8.405, 16.101], ["Ir", 6.659, 6.813, 16.266], ["Ir", 2.216, 5.24, 16.401], ["Ir", 4.446, 3.697, 16.555], ["Ir", 6.666, 2.15, 16.74], ["Ir", 2.235, 0.616, 17.003], ["Ir", 6.675, 9.348, 17.3], ["Ir", 2.22, 7.789, 17.504], ["Ir", 4.429, 6.215, 17.674], ["Ir", 6.658, 4.658, 17.838], ["Ir", 2.226, 3.108, 18.011], ["Ir", 4.451, 1.556, 18.235], ["Ir", 0.009, 0.009, 18.477], ["Ir", 4.438, 8.74, 18.738], ["Ir", 6.653, 7.177, 18.924], ["Ir", 2.214, 5.619, 19.101], ["Ir", 4.441, 4.061, 19.275], ["Ir", 6.664, 2.504, 19.474], ["Ir", 2.23, 0.956, 19.7], ["Ir", 6.663, 9.694, 19.955], ["Ir", 2.219, 8.135, 20.161], ["Ir", 4.435, 6.574, 20.35], ["Ir", 6.657, 5.016, 20.53], ["Ir", 2.219, 3.462, 20.722], ["Ir", 4.443, 1.912, 20.936], ["Ir", 6.668, 0.356, 21.159], ["Ir", 4.445, 9.096, 21.399], ["Ir", 6.658, 7.539, 21.601], ["Ir", 2.217, 5.98, 21.792], ["Ir", 4.437, 4.423, 21.986], ["Ir", 6.659, 2.869, 22.19], ["Ir", 2.221, 1.318, 22.405], ["Ir", 6.662, 10.056, 22.629], ["Ir", 2.219, 8.498, 22.835], ["Ir", 4.437, 6.938, 23.036], ["Ir", 6.657, 5.381, 23.232], ["Ir", 2.217, 3.828, 23.429], ["Ir", 4.438, 2.277, 23.647], ["Ir", 6.66, 0.719, 23.86], ["Ir", 4.44, 9.459, 24.075], ["Ir", 6.657, 7.898, 24.282], ["Ir", 2.219, 6.343, 24.482]], "upper_crystal": {"fills_the_heights_above_A": 24.58, "vectors_A": [[6.6597, 0.0, 0.0], [2.2199, 10.2933, 0.0], [2.2199, -1.556, 0.2073]], "atoms_A": [["Ir", 0.0, 0.0, 18.464]]}}, "notes_on_the_results": {"doubts": ["In the transmission's longer slab r²SCAN leaves a force of 0.12 eV/Å on a relaxed atom."]}, "run_times": ["r²SCAN relaxation between two leads, in our DFT code (185 atoms): 640 s on 32 vCPUs (AMD EPYC).", "r²SCAN transmission in our DFT code, in which at least one calculation stopped for want of memory: 1,451 s on 32 vCPUs (Intel Xeon).", "r²SCAN transmission in our DFT code (261 atoms): 348 s on one H100.", "PBEsol transmission in our DFT code (261 atoms): 3,294 s on 32 vCPUs (AMD EPYC).", "LAK transmission in our DFT code, in which at least one calculation stopped for want of memory: 1,050 s on 32 vCPUs (Intel Xeon).", "LAK transmission in our DFT code (261 atoms): 356 s on one H100.", "PBEsol+SOC transmission in our DFT code (261 atoms): 2,028 s on one H100."]}